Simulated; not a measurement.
{"formula": "RaMg2(AsO4)2", "space_group": "R-3", "property": "spin–orbit splittings at the band edges", "method": {"name": "r²SCAN with spin–orbit coupling", "program": "dft", "known_error": "In our tests on 11 semiconductors with no atom heavier than tellurium, r²SCAN's split-off energies were typically 5% under the measured ones (in Carrier and Wei, arXiv:cond-mat/0403409), while its gaps are usually too narrow, and its spin splittings have had only one test against measurement (Sakano et al., arXiv:1205.3005)."}, "notes": ["The bands, and so the gap, were made self-consistent with spin–orbit coupling, with no atom moved.", "The crystal has an inversion, which with time reversal keeps every level twofold, so no band's spins are split.", "The remaining notes are on the crystal's structure and ground state.", "Nearly all the compounds of Ra from which the hull is built are copies of like elements' compounds, so a missing competing phase is likelier than usual.", "The gap in r²SCAN is typically 20 to 30% too narrow, by our tests."], "structure": {"cell": {"a": 5.018, "c": 24.172}, "sites": [["Ra", "3a", 0, 0, 0], ["Mg", "6c", 0, 0, 0.1695], ["As", "6c", 0, 0, 0.4288], ["O", "6c", 0, 0, 0.36], ["O", "18f", 0.0064, 0.3495, 0.2154]], "relaxed_in": "r²SCAN", "starting_structure": "a guess, made by putting other elements into another crystal's structure, with its cell estimated from like compounds, by learned potentials and a fit to DFT's volumes"}, "values": {"r²SCAN_gap_without_the_coupling_eV": 4.51, "r²SCAN_gap_with_the_coupling_eV": 4.45, "valence_top_at": "Γ", "conduction_bottom_at": "Γ", "valence_spin_splitting_meV": 0, "valence_spin_splitting_coefficient_α_eV_Å": 0, "conduction_spin_splitting_meV": 0, "conduction_spin_splitting_coefficient_α_eV_Å": 0}, "ground_state": {"method": "r²SCAN", "program": "dft", "energy_above_hull_meV_per_atom": 0, "magnetic_order": "none"}, "notes_on_the_results": {"notes": ["Without the coupling, neither edge is a threefold level that lies clear of the other bands, so no split-off energy is given."]}, "run_times": {"this_property": ["r²SCAN+SOC single point with band energies (13 atoms, 64 k-points, with a search for the band edges over many further k-points): 71 s on 16 vCPUs (Intel Xeon)."]}}